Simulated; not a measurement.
{"material": "amorphous SiO₂/largely crystalline HfO₂ with an oxide layer of 75% Ga and 25% Sn", "family": "dipole layers between amorphous silica and largely crystalline hafnia", "design": {"dopant": "Ga", "codopant": "Sn", "share": 25}, "added_cations_1e14_per_cm2": {"Ga": 5.44, "Sn": 1.81}, "method": "Learned potentials made this structure. NEP89 quenched the two films, and PET-MAD relaxed them, and then, with every mass set to 25 u, melted the middle of the stack at 5000 K, held it at 3200 K for 4.5 ps, cooled it to 1400 K in 9 ps and then to 100 K, and relaxed it. r²SCAN at 500 eV (PAW, Γ point, dipole correction) then relaxed it for up to 12 steps, towards 0.12 eV/Å. Atoms tagged 0 stayed where the potentials put them, and those tagged 2 moved as one body. The undoped stacks' and crystalline oxides' values were calculated beforehand in the DFT code, with the same PAW files. A threshold shift is the vacuum step of a blank, which is the same stack with a layer of HfO₂, less this stack's.", "check_against_measurements": "This method missed its check: for six elements, differences between mean shifts were 0.32 V off, where 0.25 was allowed and predicting no change gives 0.44. That supports a large change's direction, and not its size. The other quantities are unchecked. No measured shift was compared for Ga. No measured shift was compared for Sn.", "limits": "There is no silicon channel, gate metal or fixed charge, and the layer was put at the interface by hand. The potentials have no explicit long-range electrostatics. PET-MAD's energies favour large dipoles more than r²SCAN's do, so it probably exaggerates differences between layers. The slab's free faces can set its gap. The melt's height is fixed by an assumed volume for each oxide, which the added thickness mostly repeats.", "note": "This is one small glass. Its step scatters from glass to glass by 0.6 to 1.2 V, depending on the layer, so only the mean of many is a prediction. A state's shares are as the DFT code divides it among the atoms, and another division would give other shares.", "zero_of_the_shifts": "The blank only adds HfO₂ to HfO₂, which should shift nothing, yet its vacuum step lies 0.26 ± 0.05 V from that of the stack with no layer, for an unknown cause. So the zero of these shifts is unsure by about that much, and those from the blank were mostly more negative than the measured ones.", "threshold_shift_of_all_cells_V": {"mean": 0.078, "standard_error": 0.067, "cells": 119, "mean_from_the_stack_with_no_layer": 0.344}, "r2SCAN": {"vacuum_step_hafnia_less_silica_eV": -2.213, "slab_gap_eV": 3.302, "highest_filled_state_shares": {"O": 0.96, "Si": 0.02, "Hf": 0.0, "Ga": 0.02, "Sn": 0.0}, "lowest_empty_state_shares": {"O": 0.56, "Si": 0.02, "Hf": 0.13, "Ga": 0.02, "Sn": 0.27}, "threshold_shift_V": 0.383, "largest_force_left_eV_per_angstrom": 0.085, "dopants": {"Ga": {"effective_coordination_number": 3.87, "oxygen_bond_angstrom": 1.859, "share_of_its_oxygens_on_Si": 0.55, "share_of_its_oxygens_on_Hf": 0.4}, "Sn": {"effective_coordination_number": 4.87, "oxygen_bond_angstrom": 2.004, "share_of_its_oxygens_on_Si": 0.2, "share_of_its_oxygens_on_Hf": 0.7}}, "Si_O_Si_bridges": 40, "oxygens_on_one_Si": 17, "O_O_bonds": 0}, "structure_from_the_learned_potentials": {"cell_angstrom": [10.5, 10.5, 29.0], "elements": "O O Si O O Si O O O O Si Si O Si O O Si Si Si O Si O O O Si Si O O O O Si Si O O O O Si O O O O O Si O Si Si O Si O O O O Si O O O O O O O O Si O Si Si Si O O Si O O O O O Hf O O O O O O Hf Hf Hf Hf O Hf Hf O O O O O O O Hf O Hf O O O O O O Hf O Hf Hf O O Hf O Hf O O O O O Hf Hf Hf O O Hf O O O Hf O O O Hf Hf O O Hf O O O O Hf Hf O O O O O O Ga O O Ga O Sn O Ga Ga Sn O O Ga O O Ga O", "tags": "100111001101111001110010100101000110100000010100001100010110011111110101211221212111122111112222212112211222112221221111111122221112212212112222111111111111111111111", "positions_angstrom": [[1.999, 4.105, 9.709], [4.109, 6.675, 7.583], [1.584, 4.051, 8.106], [3.746, 7.516, 14.949], [10.151, 6.416, 12.709], [2.433, 2.731, 10.462], [2.352, 7.379, 5.83], [8.678, 5.124, 7.723], [3.935, 1.75, 10.406], [8.885, 3.435, 9.798], [1.629, 8.667, 6.55], [1.144, 6.88, 12.202], [3.837, 8.411, 12.519], [1.431, 8.824, 9.753], [6.337, 2.983, 16.486], [1.655, 8.47, 8.177], [7.398, 9.168, 8.639], [5.396, 8.449, 12.094], [9.256, 10.057, 10.918], [8.806, 2.976, 15.378], [3.836, 0.393, 6.408], [2.869, 3.189, 7.638], [3.757, 4.296, 13.687], [0.127, 3.354, 7.942], [2.292, 4.25, 13.015], [7.943, 5.652, 6.359], [7.91, 9.407, 5.539], [0.073, 9.622, 10.05], [6.96, 10.434, 7.719], [5.545, 7.163, 11.112], [5.672, 6.67, 8.003], [6.789, 10.482, 6.098], [5.194, 10.15, 5.858], [2.8, 9.71, 10.015], [7.624, 0.326, 14.64], [5.534, 3.272, 6.764], [3.0, 8.463, 13.89], [0.074, 8.82, 6.062], [6.182, 8.06, 8.698], [6.534, 6.389, 6.671], [7.602, 4.289, 5.487], [2.514, 9.981, 6.156], [3.943, 3.288, 6.409], [5.232, 4.522, 11.476], [9.007, 8.393, 6.265], [10.46, 2.386, 18.677], [3.984, 0.674, 8.013], [2.973, 6.073, 6.577], [8.116, 2.613, 7.39], [3.692, 1.853, 5.654], [2.205, 2.957, 12.016], [1.766, 1.535, 9.56], [9.042, 3.619, 8.238], [3.614, 4.779, 5.754], [7.008, 1.477, 5.454], [7.633, 5.673, 11.134], [8.846, 6.849, 5.712], [5.082, 2.215, 12.969], [2.122, 5.608, 12.165], [8.65, 8.45, 7.863], [5.913, 5.393, 8.971], [3.149, 0.655, 9.4], [9.098, 9.327, 12.331], [8.484, 2.493, 11.068], [5.165, 3.823, 12.986], [6.097, 5.667, 10.672], [1.355, 7.55, 10.746], [8.884, 3.356, 12.371], [7.038, 2.917, 6.224], [7.944, 9.651, 10.042], [1.665, 5.462, 7.328], [5.678, 9.917, 11.514], [0.362, 5.938, 23.54], [8.449, 4.98, 17.43], [2.368, 4.31, 19.332], [8.002, 7.679, 21.531], [5.282, 0.684, 21.726], [3.766, 7.723, 17.884], [8.046, 2.427, 23.486], [1.343, 9.266, 19.25], [0.356, 2.438, 23.545], [5.212, 9.376, 18.126], [2.548, 7.691, 19.452], [7.715, 1.386, 16.215], [4.932, 5.996, 17.916], [0.355, 9.44, 23.546], [6.754, 4.178, 23.113], [7.988, 7.789, 19.46], [9.184, 9.518, 19.862], [6.155, 0.841, 17.836], [9.437, 2.534, 20.001], [6.686, 9.525, 19.549], [8.002, 4.176, 21.528], [8.046, 9.424, 23.491], [5.281, 4.184, 21.723], [1.504, 7.689, 23.117], [0.031, 0.686, 21.729], [2.396, 0.635, 19.433], [2.752, 7.695, 21.53], [3.92, 2.249, 19.779], [9.074, 8.296, 15.085], [8.002, 0.675, 21.533], [5.281, 7.687, 21.725], [6.119, 4.565, 18.76], [5.287, 2.701, 18.336], [0.029, 7.688, 21.73], [4.166, 2.434, 22.012], [6.752, 7.679, 23.116], [8.537, 10.403, 17.452], [6.96, 2.06, 10.828], [1.502, 0.688, 23.12], [8.051, 5.923, 23.486], [9.417, 2.433, 22.014], [1.082, 4.135, 14.049], [5.605, 2.432, 23.54], [2.797, 9.44, 23.49], [0.248, 5.755, 16.028], [0.473, 3.795, 17.88], [8.022, 4.061, 19.252], [10.254, 9.451, 17.837], [0.185, 3.612, 15.667], [6.24, 7.313, 18.651], [0.542, 0.895, 18.271], [7.802, 0.668, 19.323], [2.753, 4.186, 21.527], [2.802, 5.939, 23.481], [2.8, 2.442, 23.489], [9.419, 5.932, 22.014], [1.416, 2.52, 19.681], [8.901, 5.869, 19.869], [3.766, 5.911, 19.854], [9.415, 9.435, 22.017], [6.751, 0.679, 23.117], [5.9, 6.032, 16.104], [5.609, 5.932, 23.537], [4.169, 5.935, 22.008], [6.785, 2.418, 19.696], [0.031, 4.183, 21.729], [1.283, 6.063, 18.94], [9.452, 7.612, 18.028], [1.507, 4.186, 23.115], [4.165, 9.436, 22.016], [5.604, 9.432, 23.544], [2.752, 0.693, 21.534], [5.829, 8.963, 16.364], [8.573, 5.543, 14.397], [2.961, 10.035, 14.349], [9.403, 1.153, 11.064], [5.57, 1.222, 11.563], [3.715, 4.179, 17.856], [1.301, 1.993, 15.801], [9.941, 6.806, 14.642], [3.413, 0.406, 17.615], [2.217, 0.298, 15.963], [6.417, 4.388, 13.818], [8.559, 5.112, 12.57], [5.551, 7.66, 15.139], [7.317, 4.561, 15.61], [8.851, 2.308, 17.896], [1.518, 7.868, 13.479], [8.14, 9.264, 13.867], [3.836, 9.485, 19.868], [6.361, 8.234, 13.5], [10.152, 5.891, 17.798], [1.008, 9.338, 16.372]]}, "structure_after_r2SCAN": {"cell_angstrom": [10.5, 10.5, 29.0], "elements": "O O Si O O Si O O O O Si Si O Si O O Si Si Si O Si O O O Si Si O O O O Si Si O O O O Si O O O O O Si O Si Si O Si O O O O Si O O O O O O O O Si O Si Si Si O O Si O O O O O Hf O O O O O O Hf Hf Hf Hf O Hf Hf O O O O O O O Hf O Hf O O O O O O Hf O Hf Hf O O Hf O Hf O O O O O Hf Hf Hf O O Hf O O O Hf O O O Hf Hf O O Hf O O O O Hf Hf O O O O O O Ga O O Ga O Sn O Ga Ga Sn O O Ga O O Ga O", "tags": "100111001101111001110010100101000110100000010100001100010110011111110101211221212111122111112222212112211222112221221111111122221112212212112222111111111111111111111", "positions_angstrom": [[1.997, 4.11, 9.705], [4.109, 6.675, 7.583], [1.584, 4.051, 8.106], [3.604, 7.488, 14.813], [10.031, 6.429, 12.643], [2.403, 2.722, 10.438], [2.352, 7.379, 5.83], [8.678, 5.124, 7.723], [3.9, 1.764, 10.386], [8.869, 3.438, 9.798], [1.629, 8.667, 6.55], [1.031, 6.883, 12.137], [3.729, 8.47, 12.426], [1.404, 8.84, 9.733], [6.026, 2.974, 16.294], [1.655, 8.47, 8.177], [7.398, 9.168, 8.639], [5.282, 8.458, 11.988], [9.248, 10.062, 10.906], [8.516, 2.92, 15.221], [3.836, 0.393, 6.408], [2.869, 3.189, 7.638], [3.629, 4.29, 13.634], [0.127, 3.354, 7.942], [2.167, 4.254, 12.952], [7.943, 5.652, 6.359], [7.91, 9.407, 5.539], [0.062, 9.663, 10.027], [6.96, 10.434, 7.719], [5.403, 7.145, 11.048], [5.672, 6.67, 8.003], [6.789, 10.482, 6.098], [5.194, 10.15, 5.858], [2.771, 9.722, 10.021], [7.38, 0.307, 14.409], [5.534, 3.272, 6.764], [2.874, 8.477, 13.785], [0.074, 8.82, 6.062], [6.182, 8.06, 8.698], [6.534, 6.389, 6.671], [7.602, 4.289, 5.487], [2.514, 9.981, 6.156], [3.943, 3.288, 6.409], [5.078, 4.504, 11.382], [9.007, 8.393, 6.265], [10.093, 2.318, 18.457], [3.984, 0.674, 8.013], [2.973, 6.073, 6.577], [8.116, 2.613, 7.39], [3.692, 1.853, 5.654], [2.108, 2.932, 11.986], [1.74, 1.533, 9.522], [9.042, 3.619, 8.238], [3.614, 4.779, 5.754], [7.008, 1.477, 5.454], [7.514, 5.692, 11.138], [8.846, 6.849, 5.712], [4.993, 2.22, 12.924], [2.007, 5.611, 12.103], [8.65, 8.45, 7.863], [5.913, 5.393, 8.971], [3.126, 0.654, 9.382], [9.104, 9.31, 12.316], [8.462, 2.493, 11.059], [5.022, 3.828, 12.893], [5.994, 5.656, 10.643], [1.275, 7.547, 10.69], [8.868, 3.366, 12.353], [7.038, 2.917, 6.224], [7.928, 9.657, 10.047], [1.665, 5.462, 7.328], [5.606, 9.924, 11.419], [-0.026, 5.882, 23.31], [8.157, 4.928, 17.257], [2.034, 4.21, 19.108], [7.614, 7.623, 21.301], [4.894, 0.628, 21.496], [3.422, 7.673, 17.659], [7.659, 2.372, 23.256], [0.977, 9.174, 18.95], [-0.031, 2.382, 23.315], [4.856, 9.334, 17.912], [2.197, 7.625, 19.219], [7.378, 1.354, 15.998], [4.586, 5.939, 17.682], [-0.033, 9.385, 23.317], [6.367, 4.123, 22.883], [7.622, 7.744, 19.234], [8.816, 9.473, 19.625], [5.793, 0.797, 17.604], [9.074, 2.488, 19.784], [6.319, 9.478, 19.322], [7.615, 4.121, 21.298], [7.659, 9.368, 23.262], [4.894, 4.128, 21.493], [1.116, 7.633, 22.888], [-0.356, 0.63, 21.499], [2.005, 0.561, 19.206], [2.364, 7.639, 21.301], [3.534, 2.243, 19.558], [8.86, 8.278, 15.034], [7.614, 0.62, 21.303], [4.894, 7.631, 21.495], [5.763, 4.512, 18.545], [4.929, 2.642, 18.1], [-0.358, 7.633, 21.501], [3.779, 2.378, 21.782], [6.365, 7.623, 22.886], [8.18, 10.354, 17.214], [6.932, 2.077, 10.839], [1.114, 0.633, 22.891], [7.664, 5.867, 23.256], [9.03, 2.377, 21.785], [0.932, 4.17, 13.954], [5.218, 2.376, 23.31], [2.41, 9.384, 23.261], [0.068, 5.769, 15.951], [0.126, 3.729, 17.685], [7.645, 4.003, 19.05], [9.885, 9.38, 17.524], [-0.122, 3.652, 15.474], [5.864, 7.232, 18.499], [0.158, 0.819, 18.058], [7.45, 0.614, 19.088], [2.365, 4.131, 21.297], [2.415, 5.883, 23.251], [2.412, 2.386, 23.259], [9.032, 5.877, 21.784], [1.04, 2.438, 19.471], [8.554, 5.816, 19.658], [3.413, 5.845, 19.624], [9.028, 9.38, 21.788], [6.363, 0.623, 22.888], [5.695, 6.003, 15.95], [5.221, 5.876, 23.307], [3.782, 5.88, 21.779], [6.417, 2.354, 19.471], [-0.356, 4.128, 21.499], [0.935, 5.986, 18.786], [9.097, 7.551, 17.824], [1.119, 4.13, 22.886], [3.777, 9.38, 21.786], [5.217, 9.376, 23.314], [2.365, 0.637, 21.304], [5.638, 8.909, 16.231], [8.494, 5.466, 14.35], [2.836, 10.045, 14.261], [9.377, 1.156, 11.087], [5.527, 1.232, 11.528], [3.362, 4.128, 17.61], [0.973, 2.014, 15.631], [9.784, 6.817, 14.571], [3.069, 0.402, 17.418], [1.897, 0.334, 15.749], [6.282, 4.453, 13.663], [8.499, 5.112, 12.503], [5.409, 7.626, 14.986], [7.092, 4.533, 15.468], [8.485, 2.237, 17.698], [1.394, 7.893, 13.388], [7.996, 9.241, 13.745], [3.454, 9.428, 19.653], [6.253, 8.212, 13.381], [9.832, 5.839, 17.673], [0.693, 9.367, 16.097]]}, "run_times": ["melt and quench of 2 cells with the learned potential PET-MAD, 64 runs (165 atoms): 4,170 to 7,216 s each on 4 vCPUs (AMD EPYC).", "r²SCAN relaxation, 128 runs (165 atoms): 129 to 1,462 s each on 16 vCPUs (AMD EPYC, Intel Xeon).", "HSE06 single point, 4 runs (165 atoms): 573 to 1,313 s each on 16 vCPUs (AMD EPYC, Intel Xeon)."]}